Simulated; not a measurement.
{"series": "Capture at the (+2/+1) level of Sn_Si in α-quartz SiO₂, alone and with a neighbouring defect", "what_changes": "the neighbour", "about": "These values are gathered from the members' own records, and the series may have further members that aren't given here. A pair of members is compared in the methods that have both. The methods disagree on it if two put it in opposite orders, each by more than any stated margin, and it's otherwise too close to tell if one is within that margin. Signs are counted likewise. A percentage is null where the mean size is within the margin. Agreement between methods doesn't show that they're right.", "quantities": [{"quantity": "the level above the valence band, in eV", "methods_and_checks": ["DFT, in supercells of 120 to 224 sites, with the screened hybrid HSE06, r²SCAN with 1/ε∞ of exact exchange (DD-r²SCAN), the middle-range hybrid HISS and plain r²SCAN. Each has its own band edges and its own curves, along the line between the two charges' minima. A small v is a vacancy. HSE06's levels passed their lab check, missing 55 measured ones, mostly in Si, Ge and GaN, by 0.13 eV on average (10% of the gap), while HISS's and r²SCAN's failed it. HSE06's differences within a host missed by 0.14 eV, nearly their own mean size, its only three in oxides were about 0.4 eV too shallow, and no gate oxide or silicon nitride was checked."], "members": [{"member": "Sn_Si–v_O", "note": "+1 is never the stable charge. Its own record has further notes. In Sn_Si–v_O(+2), Sn has left its site. Its +2 is a form that was reached from a neighbouring charge, 0.18 eV (2% of the gap) under the search's, and other members may have such a form uncounted.", "HSE06": 2.05, "DD-r²SCAN": 3.61, "HISS": 2.71}, {"member": "C_O–Sn_Si", "note": "+1 is never the stable charge. Its own record has further notes. In C_O–Sn_Si(+2), Sn has left its site. In C_O–Sn_Si(+1), Sn has left its site. The search for starts, in HSE06 or r²SCAN, met a state well under its own lowest C_O–Sn_Si(+2), at this charge or another, in which the host had rearranged further or another defect had formed. That state wasn't taken as a start.", "HSE06": 3.15, "DD-r²SCAN": 4.62, "HISS": 3.72, "r²SCAN": 2.21}, {"member": "Sn_Si–O_i", "note": "Its own record has further notes. In Sn_Si–O_i(+2), Sn has left its site. In Sn_Si–O_i(+1), Sn has left its site. It's outside the gap in r²SCAN.", "DD-r²SCAN": 2.31, "HISS": 1.22, "r²SCAN": -0.16}, {"member": "Sn_Si–Cu_i", "note": "Its own record has further notes.", "HSE06": 1.66, "DD-r²SCAN": 3.69, "HISS": 2.21}]}, {"quantity": "the mean of the two charges' relaxation energies, in eV", "methods_and_checks": ["DFT, in supercells of 120 to 224 sites, with the screened hybrid HSE06, r²SCAN with 1/ε∞ of exact exchange (DD-r²SCAN), the middle-range hybrid HISS and plain r²SCAN. Each has its own band edges and its own curves, along the line between the two charges' minima. A small v is a vacancy. These missed their lab check: 20 in HSE06, mostly in GaN, were too large by 0.17 eV on average (53% of their mean), as an offset and not a factor, though changes within a host were good to 28%."], "members": [{"member": "Sn_Si–v_O", "note": "+1 is never the stable charge. Its own record has further notes. In Sn_Si–v_O(+2), Sn has left its site. Its +2 is a form that was reached from a neighbouring charge, 0.18 eV (2% of the gap) under the search's, and other members may have such a form uncounted.", "HSE06": 2.49, "DD-r²SCAN": 2.77, "HISS": 2.72, "r²SCAN": 2.35}, {"member": "C_O–Sn_Si", "note": "+1 is never the stable charge. Its own record has further notes. In C_O–Sn_Si(+2), Sn has left its site. In C_O–Sn_Si(+1), Sn has left its site.", "HSE06": 1.74, "DD-r²SCAN": 1.98, "HISS": 1.89, "r²SCAN": 1.66}, {"member": "Sn_Si–O_i", "note": "Its own record has further notes. In Sn_Si–O_i(+2), Sn has left its site. In Sn_Si–O_i(+1), Sn has left its site.", "DD-r²SCAN": 2.67}, {"member": "Sn_Si–Cu_i", "note": "Its own record has further notes.", "HSE06": 1.33, "DD-r²SCAN": 1.43, "HISS": 1.42}], "agreement": {"margin": 0.03, "all methods": {"on_each_member's_sign": {"agree": 3, "disagree": 0}, "on_each_pair's_order": {"agree": 3, "disagree": 0}}, "HSE06 against DD-r²SCAN": {"on_each_member's_sign": {"agree": 3, "disagree": 0}, "on_each_pair's_order": {"agree": 3, "disagree": 0}, "mean_difference": -0.207, "mean_absolute_difference_as_percent_of_the_mean_size": 10.0, "mean_absolute_difference_in_changes_between_members_as_percent_of_their_mean_size": 13.4}, "HISS against DD-r²SCAN": {"on_each_member's_sign": {"agree": 3, "disagree": 0}, "on_each_pair's_order": {"agree": 3, "disagree": 0}, "mean_difference": -0.05, "mean_absolute_difference_as_percent_of_the_mean_size": 2.4, "mean_absolute_difference_in_changes_between_members_as_percent_of_their_mean_size": 6.0}, "r²SCAN against DD-r²SCAN": {"on_each_member's_sign": {"agree": 2, "disagree": 0}, "on_each_pair's_order": {"agree": 1, "disagree": 0}, "mean_difference": -0.37, "mean_absolute_difference_as_percent_of_the_mean_size": 15.6, "mean_absolute_difference_in_changes_between_members_as_percent_of_their_mean_size": 12.7}}}, {"quantity": "the classical barrier to capturing a hole, in eV, where the level is in the gap and the curves give one under 2.5", "methods_and_checks": ["DFT, in supercells of 120 to 224 sites, with the screened hybrid HSE06, r²SCAN with 1/ε∞ of exact exchange (DD-r²SCAN), the middle-range hybrid HISS and plain r²SCAN. Each has its own band edges and its own curves, along the line between the two charges' minima. A small v is a vacancy. These missed their lab check: half of 16 in HSE06 were 0.12 to 2.3 eV where the measured activation energy is under 0.09, so a high one doesn't show that the real capture is slow."], "members": [{"member": "Sn_Si–v_O", "note": "+1 is never the stable charge. Its own record has further notes. In Sn_Si–v_O(+2), Sn has left its site. Its +2 is a form that was reached from a neighbouring charge, 0.18 eV (2% of the gap) under the search's, and other members may have such a form uncounted.", "HSE06": 0.0}, {"member": "C_O–Sn_Si", "note": "+1 is never the stable charge. Its own record has further notes. In C_O–Sn_Si(+2), Sn has left its site. In C_O–Sn_Si(+1), Sn has left its site.", "r²SCAN": 0.05}, {"member": "Sn_Si–O_i", "note": "Its own record has further notes. In Sn_Si–O_i(+2), Sn has left its site. In Sn_Si–O_i(+1), Sn has left its site."}, {"member": "Sn_Si–Cu_i", "note": "Its own record has further notes. HSE06's, DD-r²SCAN's and HISS's rest on an extended curve.", "HSE06": 0.03}]}]}